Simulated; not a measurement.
{"formula": "NaVSi2O6", "space_group": "C2/c", "property": "relaxed structure and ground state", "method": {"name": "r²SCAN+U (U = 1 eV on V)", "program": "dft", "in_general": "The crystal is relaxed with density functional theory in a plane-wave PAW code, using r²SCAN+U, with spin. That is r²SCAN, a meta-GGA functional, with Dudarev's U of 1.4 eV on Ti, 1 eV on V, 1 eV on Cr, 1.7 eV on Mn, 2.5 eV on Fe, 2.3 eV on Co, 2.4 eV on Ni, 2.7 eV on Mo and 3 eV on W. DFT starts from a learned potential's guess (PET-MAD or PET-OMat) where that lies near the starting structure, and from the starting structure too where the guess goes far. A few collinear magnetic orders are tried wherever a moment survives, and the relaxation keeps the starting symmetry unless such an order, or an order of the orbitals, lowers it. All this is at 0 K, for perfectly ordered crystals, without zero-point energy, spin–orbit coupling or long-range dispersion forces. Each U acts on the metal's d orbitals, made orthogonal to its neighbours' orbitals. Shinagawa et al. fitted the values to oxides' enthalpies and cathodes' voltages (2026, arXiv:2611.35542), and we refitted V's and Fe's to measured enthalpies, since theirs act on other orbitals and are too strong on these. With a U the d electrons can settle in several states. So where a magnetic ion's electrons have a choice of orbitals, or a magnet has little or no gap, the DFT code searches for the lowest state within the cell. Where its orbitals have less symmetry than the crystal, the atoms are free to follow. Bonding puts some charge into orbitals that are formally empty, most often under 0.4 of an electron for each orbital and spin, but up to about 0.75 in those that point at the anions around trivalent or tetravalent Mn or Ni. So a d shell's printed occupations add up to more than its ion's count, by about 0.3 for a divalent ion in an oxide, 1 for a trivalent one, 2 for a tetravalent one, and 2 to 4.5 where it is formally empty.", "caveats": ["The reference energies of O₂, F₂, Cl₂ and each metal with a U, and most values of U, were fitted to measured formation enthalpies, which may have included this crystal's."]}, "caution": "Some of these results are doubtful; see the notes after them.", "structure": {"cell": {"a": 9.657, "b": 8.72, "c": 5.303, "beta": 106.69}, "sites": [["Na", "4e", 0, 0.199, 0.25], ["V", "4e", 0, 0.5935, 0.25], ["Si", "8f", 0.2078, 0.091, 0.7581], ["O", "8f", 0.1165, 0.4189, 0.1479], ["O", "8f", 0.1372, 0.2573, 0.6904], ["O", "8f", 0.1475, 0.01, 0.9852]], "relaxed_in": "r²SCAN+U (U = 1 eV on V)", "starting_structure": "a measured one from the Crystallography Open Database", "before_relaxation": {"space_group": "C2/c", "cell": {"a": 9.634, "b": 8.741, "c": 5.296, "beta": 106.9}, "sites": [["Na", "4e", 0, 0.1986, 0.25], ["V", "4e", 0, 0.5949, 0.25], ["Si", "8f", 0.2082, 0.0906, 0.7608], ["O", "8f", 0.1153, 0.4205, 0.144], ["O", "8f", 0.139, 0.2569, 0.6946], ["O", "8f", 0.1476, 0.0092, 0.9868]]}}, "values": {"volume_Å3_per_atom": 10.69, "density_g_per_cm3": 3.51, "formation_energy_eV_per_atom": -2.876, "band_gap_eV": 1.77, "least_direct_gap_eV": 1.77, "magnetic_order": "antiferromagnetic", "net_spin_moment_μB_per_formula_unit": 0.0, "largest_atomic_spin_moment_μB": 1.52}, "measured": ["Measured at 296 K: a = 9.634 Å, b = 8.741 Å, c = 5.296 Å and β = 106.90° (Ohashi et al., Acta Crystallographica C, 1994; COD 2010143). The relaxed volume is 0.2% larger. In the measured cell, the relaxed fractional coordinates put every atom within 0.03 Å of its measured place."], "notes_on_the_results": {"notes": ["Relaxed NaVSi₂O₆: space group C2/c, 20 atoms in the primitive cell, 10.69 Å³ per atom, 3.51 g/cm³", "Neighbours: Na has 8 O (6 at 2.36 to 2.43 and 2 at 2.80 Å). V has 6 O (2 at 1.95, 2 at 2.06 and 2 at 2.09 Å) [VO₆ octahedron, angles 83 to 96°]. Si has 4 O at 1.60 to 1.65 Å [SiO₄ tetrahedron, angles 105 to 117°]. O1 has 1 Si at 1.63 Å, 2 V at 2.06 and 2.09 Å and 1 Na at 2.36 Å. O2 has 1 Si at 1.60 Å, 1 V at 1.95 Å (Si–O–V 147°) and 1 Na at 2.39 Å. O3 has 2 Si at 1.64 and 1.65 Å (140° apart) and 2 Na at 2.43 and 2.80 Å. The shortest Na–Si distance is 3.01 Å, Si–Si 3.09 Å, V–V 3.11 Å, Na–V 3.21 Å and V–Si 3.25 Å.", "Formation energy: −2.876 eV per atom, from bcc Na (space group Im-3m), V's fitted energy, Si (space group Fd-3m) and O₂'s fitted energy.", "Magnetism: antiferromagnetic, with no net moment. Spins are opposed in all of the V–V pairs at 3.11 Å. The spins form alternating (001) layers, 2.5 Å apart. The moments within atomic spheres, whose radii are about 0.4 of each atom's shortest bond and so grow with it, are V ±1.52 μB.", "This is the lowest state found from 11 collinear starts. On the structure relaxed from parallel spins, rougher runs with fewer k-points give the states these energies in meV per V, by the share of V–V pairs that are opposed: this order (all at 3.13 Å and all at 5.50 Å), −4.8; all at 3.13 Å and half at 5.50 Å, −4.6; all at 3.13 Å and none at 5.50 Å, −4.3; half at 3.13 Å and half at 5.50 Å, −2.4; parallel, 0. With each relaxed and with the full k-points, this state lies 7.0 meV per V below parallel spins. The list leaves out further states, from −2.1 up.", "Occupations of the d shells' natural orbitals, out of 1 for each spin, with U = 1 eV on V: V, majority 0.99 × 2, 0.26, 0.20, 0.13 and minority 0.21, 0.18, 0.10, 0.07 × 2.", "These electrons may settle in several states, and this is the lowest that a search found in this cell.", "Band gap (r²SCAN+U): 1.77 eV, direct, at the zone-boundary point k = (1, 0, 0). The valence bands are as high at the zone-boundary point k = (0.5, 0.5, 0), to within 0.01 eV. Here k is in the reciprocal axes of the conventional cell."]}, "run_times": {"this_calculation": ["r²SCAN+U single point, 10 runs (20 atoms): from 5 s (30 k-points, light settings) to 14 s (30 k-points, spin-polarised, light settings) on 4 vCPUs (AMD EPYC), summing to 94 s.", "r²SCAN+U single point, 10 runs (spin-polarised): from 6 s (40 atoms, 16 k-points, light settings) to 35 s (20 atoms, 175 k-points) on 16 vCPUs, summing to 2.7 min.", "r²SCAN+U search for the lowest filling of the orbitals, 2 runs (20 atoms, 12 k-points, spin-polarised, light settings): 9 to 90 s each on 4 vCPUs (AMD EPYC).", "r²SCAN+U relaxation, 2 runs (20 atoms, 45 k-points, spin-polarised, 6 steps): 25 to 41 s each on 16 vCPUs (AMD EPYC).", "r²SCAN+U single point with band energies, 2 runs (20 atoms, 175 k-points, spin-polarised): 35 s (bands at 107 k-points) and 80 s (bands at 32 k-points) on 16 vCPUs.", "Together these used 1.7 vCPU-hours."]}}